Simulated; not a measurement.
{"formula": "La2CoFeO6", "space_group": "R-3", "property": "refractive index and optical absorption", "method": {"name": "r²SCAN+U by independent particles, moved to HSE06's gap, without excitons, local fields, phonons or spin–orbit coupling", "program": "dft", "known_error": "We have no test on magnets, and in our tests on 54 other crystals with direct gaps over 1.2 eV, it missed the refractive index measured below the gap by 3% on average."}, "notes": ["In a magnet one shift for all transitions is crude, and those within an ion's own shell, which colour many such crystals, are missing. r²SCAN+U misplaces the f levels of La, so the transitions from or to them are unreliable.", "The onsets share the error of HSE06's gap. In our tests on 44 magnetic insulators of 3d metals, HSE06 missed the measured gap, mostly an edge of absorption, by 0.7 eV on average, and was usually too wide.", "Coordinates of k are in the reciprocal axes of the conventional cell.", "The remaining notes are on the crystal's structure and ground state.", "In our tests on oxides, the gap in r²SCAN with a U missed measured ones by 0.5 eV on average, and was about as often too wide as too narrow.", "r²SCAN+U can choose the wrong magnetic order, or give one to a crystal that really has none."], "caution": "Some of these results are doubtful; see the notes after them.", "values": {"refractive_index_at_long_wavelengths": 2.36, "electronic_permittivity": 5.56, "refractive_index_at_589_nm": 2.48, "refractive_index_at_589_nm_by_polarisation": {"across c": 2.49, "along c": 2.44}, "birefringence_at_long_wavelengths": 0.048, "birefringence_at_589_nm": 0.054, "abbe_number": 14, "onset_of_direct_absorption_at_1_per_μm_eV": 3.52, "onset_above_band_gap_eV": 0.49, "onset_of_direct_absorption_at_10_per_μm_eV": 3.81, "direct_absorption_at_589_nm_per_μm": 0, "efficiency_of_an_ideal_solar_cell_0.5_μm_thick_by_direct_absorption_percent": 1.0}, "structure": {"cell": {"a": 5.506, "c": 13.234}, "sites": [["La", "6c", 0, 0, 0.2491], ["Co", "3a", 0, 0, 0], ["Fe", "3b", 0, 0, 0.5], ["O", "18f", 0.0061, 0.4447, 0.7491]], "relaxed_in": "r²SCAN+U (U = 2.3 eV on Co and 2.5 eV on Fe)", "starting_structure": "a calculated one from the Open Quantum Materials Database"}, "ground_state": {"method": "r²SCAN+U", "program": "dft", "energy_above_hull_meV_per_atom": 0, "magnetic_order": "ferromagnetic"}, "notes_on_the_results": {"notes": ["Every transition is moved up by 1.00 eV, which makes the least direct gap 3.50 eV, as in HSE06. The band gap in HSE06 is 3.03 eV, and without a phonon or the flip of a spin nothing is absorbed between the two.", "The transition across r²SCAN+U's least direct gap, at a point near k = (0.29, −0.25, 0.54), is weak: its Kane energy 2|p|²/m is 0.20 eV, as a mean over polarisations (0.28 across c and 0.04 along c). The first transition at that point whose mean Kane energy is 1 eV or more lies 0.54 eV higher.", "The polarisations' onsets lie close together: their spread, from where one reaches 1 per μm to where all do, is 0.07 eV.", "Up to 11 eV, the mean ε₂, smoothed, has peaks of 7.4 at 4.1 eV, 5.0 at 7.5 eV and 5.9 at 10.1 eV.", "Sunlight (AM1.5G) offers 1.7 mA/cm² above the band gap of 3.03 eV, of which a film 500 nm thick on a mirror, with no reflection at its front, absorbs 0.4 by direct transitions. With only the radiative loss of a perfect absorber with that gap, a film's efficiency would be 1.0%.", "If this gap lies between the filled and the empty d levels of Co, HSE06 may overstate it, since in pyrite it sets such levels over 1 eV farther apart than GW does (Zhang and Jiang, 2021, Front. Chem. 9, 747972). The onsets would then be too high, and the index too low."]}, "run_times": {"this_property": ["HSE06 single point with band energies (10 atoms, 4×4×4 k-mesh, bands at 3 k-points, spin-polarised): 39 s on 16 vCPUs (AMD EPYC).", "r²SCAN+U single point with independent-particle optics, 2 runs (10 atoms, 392 k-points, spin-polarised): 80 s (1 k-point for the optics, 50 empty bands) and 10 min (62 empty bands) on 16 vCPUs (AMD EPYC).", "Together these used 3.2 vCPU-hours."]}}